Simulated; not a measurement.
{"material": "amorphous SiO₂/largely crystalline HfO₂ with an oxide layer of 50% Ca and 50% Mg, at 10.9×10¹⁴ cations/cm²", "family": "thinner and thicker dipole layers between amorphous silica and largely crystalline hafnia", "design": {"dopant": "Ca", "codopant": "Mg", "share": 50, "cations": 12}, "added_cations_1e14_per_cm2": {"Ca": 5.44, "Mg": 5.44}, "method": "Learned potentials made this structure. NEP89 quenched the two films, and PET-MAD relaxed them, and then, with every mass set to 25 u, melted the middle of the stack at 5000 K, held it at 3200 K for 4.5 ps, cooled it to 1400 K in 9 ps and then to 100 K, and relaxed it. r²SCAN at 500 eV (PAW, Γ point, dipole correction) then relaxed it for up to 12 steps, towards 0.12 eV/Å. Atoms tagged 0 stayed where the potentials put them, and those tagged 2 moved as one body. The undoped stacks' and crystalline oxides' values were calculated beforehand in the DFT code, with the same PAW files. A threshold shift is the vacuum step of a blank, which is the same stack with a layer of HfO₂, less this stack's. The blank's layer has as many cations as this one. What HSE06 adds to the blank is taken from a blank with eight. No cell was tested for whether bonds still join the silica to the hafnia.", "check_against_measurements": "At this dose the method failed its check. With La, Al and Y, mean shifts from the blank were 0.37 V off, where predicting no shift gives 0.29, though the three came out in the measured order. From the stack with no layer, which wasn't the check's zero, they were 0.20 V off. The measured values were interpolated or scaled from other doses, and the other elements and quantities are unchecked at this one. No measured shift was compared for Ca. Measured with Mg alone, in other stacks: −0.2 V (Ritzenthaler et al., ICICDT 2015) and −0.5 V (Sato et al., VLSI Symposium 2008), both at unknown doses.", "limits": "There is no silicon channel, gate metal or fixed charge, and the layer was put at the interface by hand. The potentials have no explicit long-range electrostatics. PET-MAD's energies favour large dipoles more than r²SCAN's do, so it probably exaggerates differences between layers. The slab's free faces can set its gap. The melt's height is fixed by an assumed volume for each oxide, which the added thickness mostly repeats.", "note": "This is one small glass. Its step scatters from glass to glass by 0.6 to 1.2 V, depending on the layer, so only the mean of many is a prediction. A state's shares are as the DFT code divides it among the atoms, and another division would give other shares.", "zero_of_the_shifts": "The blank only adds HfO₂ to HfO₂, which should shift nothing, yet its vacuum step lies 0.41 ± 0.05 V from that of the stack with no layer, for an unknown cause. So the zero of these shifts is unsure by about that much, and those from the blank were mostly more negative than the measured ones.", "threshold_shift_of_all_cells_V": {"mean": -1.0, "standard_error": 0.08, "cells": 127, "mean_from_the_stack_with_no_layer": -0.579}, "r2SCAN": {"vacuum_step_hafnia_less_silica_eV": -0.54, "slab_gap_eV": 3.86, "highest_filled_state_shares": {"Si": 0.02, "O": 0.95, "Hf": 0.0, "Mg": 0.02, "Ca": 0.01}, "lowest_empty_state_shares": {"Si": 0.0, "O": 0.41, "Hf": 0.58, "Mg": 0.0, "Ca": 0.0}, "threshold_shift_V": -0.975, "largest_force_left_eV_per_angstrom": 0.112, "dopants": {"Ca": {"effective_coordination_number": 4.75, "oxygen_bond_angstrom": 2.343, "share_of_its_oxygens_on_Si": 0.69, "share_of_its_oxygens_on_Hf": 0.38}, "Mg": {"effective_coordination_number": 4.0, "oxygen_bond_angstrom": 1.987, "share_of_its_oxygens_on_Si": 0.71, "share_of_its_oxygens_on_Hf": 0.38}}, "Si_O_Si_bridges": 37, "oxygens_on_one_Si": 22, "O_O_bonds": 0}, "structure_from_the_learned_potentials": {"cell_angstrom": [10.5, 10.5, 29.0], "elements": "Si Si O O O Si O Si Si O O Si O O Si O O O O O O Si O O Si Si Si Si O O O Si O O O O Si O Si O O O O O Si O O O Si O O Si O Si O O Si O O O Si O Si O O O O O Si O Si O Hf O Hf O O O O O O O O O Hf Hf Hf Hf O O O O O O O Hf Hf Hf O O O O O Hf Hf O O O O Hf O Hf O O O Hf O Hf Hf O Hf O O Hf O O O O Hf Hf Hf O Hf O O O O O Hf O Hf O O O Mg Mg O Ca O O O O Ca O O Mg O Mg Mg Ca Ca O O O Ca Mg Ca O", "tags": "110100111011100001001011010000100110001000000011011111000101111100111011111111111121212121222112112221222221222212122122121212212121112121111222111111111111111111111111", "positions_angstrom": [[8.066, 4.908, 14.213], [5.72, 7.527, 9.528], [6.332, 1.3, 5.156], [4.144, 3.397, 13.9], [5.314, 8.679, 8.363], [4.929, 1.329, 6.01], [1.758, 1.065, 10.346], [0.052, 7.904, 12.141], [7.293, 1.573, 12.086], [9.841, 3.925, 6.883], [9.86, 6.441, 11.84], [7.604, 10.464, 16.26], [7.143, 2.916, 11.236], [1.359, 10.039, 5.403], [8.41, 9.022, 7.35], [3.289, 8.158, 5.583], [5.456, 6.79, 6.379], [1.615, 7.587, 11.833], [3.045, 9.826, 7.596], [9.927, 9.384, 6.921], [4.43, 6.55, 9.928], [8.284, 3.799, 7.345], [3.072, 9.883, 12.028], [8.638, 1.506, 12.996], [10.483, 0.13, 6.048], [4.003, 7.201, 15.605], [7.74, 1.018, 5.93], [6.879, 6.454, 7.074], [4.402, 2.863, 6.09], [0.426, 1.409, 6.918], [9.696, 0.81, 9.781], [3.821, 6.833, 6.362], [3.861, 0.31, 5.319], [3.869, 0.88, 14.471], [9.238, 4.023, 13.432], [8.003, 7.577, 6.745], [0.567, 2.962, 7.309], [3.082, 6.84, 7.84], [0.387, 1.888, 10.145], [7.867, 2.301, 6.917], [8.279, 9.181, 8.942], [9.19, 0.723, 5.177], [6.716, 6.516, 8.693], [3.444, 5.372, 5.735], [4.472, 10.071, 8.369], [1.948, 3.514, 6.735], [6.006, 1.466, 13.065], [4.235, 0.23, 9.822], [2.856, 9.693, 5.965], [4.05, 7.875, 14.15], [0.081, 8.505, 13.677], [3.28, 5.747, 9.062], [6.151, 8.05, 10.931], [9.884, 2.572, 13.032], [8.104, 3.951, 8.936], [0.556, 2.949, 8.927], [3.469, 4.04, 6.685], [2.583, 7.728, 16.284], [7.447, 10.14, 6.712], [3.913, 5.484, 15.254], [4.43, 1.816, 13.326], [3.743, 1.88, 11.849], [2.844, 4.266, 14.63], [10.496, 2.734, 11.505], [3.98, 4.497, 8.19], [5.157, 0.792, 7.543], [2.148, 5.292, 10.037], [7.493, 0.326, 10.949], [3.15, 0.596, 11.033], [7.414, 4.981, 6.649], [8.81, 10.007, 10.293], [9.68, 9.064, 11.251], [7.649, 6.265, 19.723], [0.408, 5.16, 17.947], [7.624, 1.005, 19.683], [8.662, 6.071, 15.146], [9.287, 10.405, 19.957], [7.617, 4.882, 18.123], [4.23, 10.122, 17.669], [9.325, 7.634, 20.146], [5.993, 5.074, 20.14], [9.416, 2.442, 20.094], [2.4, 9.418, 23.835], [0.942, 7.921, 18.735], [2.398, 2.734, 22.31], [0.551, 1.786, 16.079], [5.897, 7.983, 22.316], [9.478, 8.866, 18.487], [4.148, 6.58, 21.83], [5.895, 2.41, 20.184], [9.4, 9.414, 23.84], [7.648, 9.102, 22.023], [2.397, 1.358, 23.782], [9.349, 5.103, 19.991], [2.155, 3.395, 15.828], [4.15, 0.069, 23.407], [2.251, 9.278, 17.771], [9.409, 3.722, 18.387], [2.398, 6.608, 23.785], [0.648, 9.101, 22.02], [0.651, 6.58, 21.829], [6.473, 1.07, 16.009], [0.648, 3.851, 22.017], [5.898, 2.735, 22.31], [7.649, 0.067, 23.408], [2.396, 4.166, 23.836], [7.647, 6.582, 21.829], [9.698, 8.138, 16.62], [4.147, 1.33, 21.826], [7.649, 5.318, 23.409], [0.651, 1.33, 21.824], [9.399, 2.734, 22.31], [9.589, 3.236, 16.381], [5.9, 4.163, 23.839], [0.389, 10.283, 18.089], [4.148, 5.318, 23.411], [7.65, 1.33, 21.825], [5.635, 8.739, 18.43], [0.649, 5.317, 23.408], [9.399, 6.605, 23.783], [0.649, 1.072, 19.684], [4.149, 3.852, 22.022], [3.781, 7.922, 18.846], [9.399, 7.984, 22.314], [2.457, 2.388, 20.157], [4.152, 9.104, 22.018], [9.398, 1.354, 23.778], [4.427, 2.284, 17.987], [2.4, 7.984, 22.313], [4.103, 1.082, 19.614], [0.649, 0.069, 23.406], [9.105, 0.608, 15.866], [4.245, 6.191, 19.732], [0.671, 2.376, 18.129], [5.898, 9.412, 23.844], [7.649, 10.114, 17.883], [9.399, 4.164, 23.837], [2.381, 5.527, 19.946], [5.955, 3.723, 18.61], [7.625, 2.379, 18.153], [0.535, 6.225, 19.688], [5.9, 1.352, 23.777], [7.649, 3.852, 22.02], [5.896, 6.603, 23.785], [7.553, 7.328, 16.227], [7.826, 2.515, 16.059], [1.858, 0.163, 16.167], [8.034, 5.205, 11.039], [7.045, 3.967, 15.115], [0.449, 1.978, 14.066], [5.846, 10.368, 19.736], [7.514, 7.639, 18.204], [2.472, 3.826, 18.191], [7.512, 9.126, 15.383], [2.429, 10.388, 19.583], [1.275, 5.606, 11.745], [1.865, 4.949, 13.585], [9.459, 9.224, 14.997], [5.524, 4.744, 14.211], [2.383, 9.538, 14.155], [0.322, 6.342, 15.866], [5.347, 7.484, 16.527], [6.984, 5.435, 13.102], [4.433, 4.97, 18.149], [6.76, 2.14, 9.258], [4.501, 1.033, 16.325], [3.968, 7.85, 11.925], [5.921, 7.632, 20.165]]}, "structure_after_r2SCAN": {"cell_angstrom": [10.5, 10.5, 29.0], "elements": "Si Si O O O Si O Si Si O O Si O O Si O O O O O O Si O O Si Si Si Si O O O Si O O O O Si O Si O O O O O Si O O O Si O O Si O Si O O Si O O O Si O Si O O O O O Si O Si O Hf O Hf O O O O O O O O O Hf Hf Hf Hf O O O O O O O Hf Hf Hf O O O O O Hf Hf O O O O Hf O Hf O O O Hf O Hf Hf O Hf O O Hf O O O O Hf Hf Hf O Hf O O O O O Hf O Hf O O O Mg Mg O Ca O O O O Ca O O Mg O Mg Mg Ca Ca O O O Ca Mg Ca O", "tags": "110100111011100001001011010000100110001000000011011111000101111100111011111111111121212121222112112221222221222212122122121212212121112121111222111111111111111111111111", "positions_angstrom": [[8.072, 4.773, 14.078], [5.732, 7.53, 9.522], [6.332, 1.3, 5.156], [4.129, 3.31, 13.777], [5.314, 8.679, 8.363], [4.929, 1.329, 6.01], [1.719, 0.956, 10.222], [0.113, 7.87, 12.017], [7.264, 1.504, 12.06], [9.841, 3.925, 6.883], [9.908, 6.418, 11.728], [7.599, 10.26, 16.073], [7.149, 2.849, 11.21], [1.359, 10.039, 5.403], [8.41, 9.022, 7.35], [3.289, 8.158, 5.583], [5.456, 6.79, 6.379], [1.671, 7.548, 11.699], [3.045, 9.826, 7.596], [9.927, 9.384, 6.921], [4.449, 6.538, 9.914], [8.284, 3.799, 7.345], [3.052, 9.85, 11.954], [8.581, 1.458, 13.01], [10.483, 0.13, 6.048], [4.005, 7.045, 15.456], [7.74, 1.018, 5.93], [6.879, 6.454, 7.074], [4.402, 2.863, 6.09], [0.426, 1.409, 6.918], [9.655, 0.796, 9.68], [3.821, 6.833, 6.362], [3.861, 0.31, 5.319], [3.797, 0.794, 14.359], [9.271, 3.953, 13.279], [8.003, 7.577, 6.745], [0.567, 2.962, 7.309], [3.082, 6.84, 7.84], [0.373, 1.824, 10.07], [7.867, 2.301, 6.917], [8.279, 9.181, 8.942], [9.19, 0.723, 5.177], [6.716, 6.516, 8.693], [3.444, 5.372, 5.735], [4.472, 10.071, 8.369], [1.948, 3.514, 6.735], [5.921, 1.337, 12.935], [4.247, 0.241, 9.806], [2.856, 9.693, 5.965], [4.068, 7.769, 14.033], [0.152, 8.444, 13.551], [3.291, 5.744, 9.055], [6.15, 8.102, 10.904], [9.874, 2.47, 12.951], [8.104, 3.951, 8.936], [0.556, 2.949, 8.927], [3.469, 4.04, 6.685], [2.577, 7.534, 16.123], [7.447, 10.14, 6.712], [3.924, 5.36, 15.104], [4.363, 1.731, 13.222], [3.632, 1.868, 11.772], [2.84, 4.153, 14.524], [10.463, 2.622, 11.43], [3.98, 4.497, 8.19], [5.157, 0.792, 7.543], [2.16, 5.248, 10.005], [7.514, 0.271, 10.938], [3.104, 0.562, 10.964], [7.414, 4.981, 6.649], [8.826, 9.989, 10.265], [9.763, 9.064, 11.168], [7.631, 5.99, 19.52], [0.396, 4.907, 17.755], [7.606, 0.744, 19.478], [8.682, 5.899, 15.029], [9.248, 10.122, 19.779], [7.596, 4.641, 17.915], [4.213, 9.886, 17.493], [9.314, 7.335, 19.955], [5.976, 4.791, 19.946], [9.394, 2.155, 19.894], [2.383, 9.095, 23.633], [0.93, 7.666, 18.572], [2.381, 2.41, 22.107], [0.538, 1.59, 15.918], [5.881, 7.659, 22.113], [9.464, 8.607, 18.329], [4.131, 6.256, 21.627], [5.886, 2.13, 19.98], [9.383, 9.091, 23.637], [7.631, 8.778, 21.82], [2.381, 1.034, 23.58], [9.332, 4.815, 19.792], [2.155, 3.257, 15.69], [4.133, -0.255, 23.204], [2.227, 9.036, 17.617], [9.387, 3.465, 18.197], [2.382, 6.285, 23.582], [0.632, 8.778, 21.817], [0.634, 6.257, 21.626], [6.471, 0.863, 15.801], [0.631, 3.528, 21.814], [5.882, 2.411, 22.107], [7.633, -0.256, 23.206], [2.379, 3.843, 23.634], [7.63, 6.258, 21.626], [9.725, 7.917, 16.456], [4.13, 1.007, 21.623], [7.632, 4.994, 23.206], [0.634, 1.006, 21.621], [9.382, 2.41, 22.107], [9.576, 3.04, 16.166], [5.883, 3.839, 23.636], [0.368, 10.028, 17.935], [4.131, 4.994, 23.208], [7.633, 1.006, 21.622], [5.621, 8.492, 18.257], [0.632, 4.994, 23.205], [9.382, 6.281, 23.58], [0.627, 0.81, 19.496], [4.132, 3.529, 21.819], [3.766, 7.677, 18.673], [9.382, 7.66, 22.111], [2.441, 2.11, 19.958], [4.135, 8.781, 21.816], [9.382, 1.03, 23.576], [4.413, 2.04, 17.811], [2.383, 7.661, 22.11], [4.094, 0.81, 19.421], [0.633, -0.255, 23.203], [9.113, 0.406, 15.718], [4.233, 5.926, 19.524], [0.643, 2.138, 17.944], [5.881, 9.088, 23.641], [7.622, 9.887, 17.687], [9.382, 3.841, 23.634], [2.37, 5.268, 19.735], [5.944, 3.47, 18.419], [7.621, 2.135, 17.946], [0.517, 5.951, 19.487], [5.883, 1.029, 23.574], [7.632, 3.529, 21.817], [5.879, 6.28, 23.582], [7.568, 7.144, 16.063], [7.822, 2.306, 15.829], [1.813, -0.049, 16.02], [8.138, 5.107, 10.99], [7.04, 3.784, 14.904], [0.479, 1.836, 13.909], [5.834, 10.099, 19.558], [7.515, 7.412, 18.032], [2.467, 3.572, 18.029], [7.53, 8.923, 15.196], [2.417, 10.126, 19.409], [1.306, 5.573, 11.701], [1.832, 4.872, 13.525], [9.483, 9.029, 14.877], [5.532, 4.65, 14.03], [2.357, 9.403, 14.049], [0.346, 6.092, 15.721], [5.352, 7.3, 16.369], [7.017, 5.371, 12.976], [4.433, 4.727, 17.934], [6.826, 2.077, 9.241], [4.517, 0.819, 16.178], [4.016, 7.856, 11.855], [5.907, 7.339, 19.963]]}, "run_times": ["melt and quench of 2 cells with the learned potential PET-MAD, 64 runs (168 atoms): 3,122 to 6,261 s each on 4 vCPUs (AMD EPYC, Intel Xeon).", "r²SCAN relaxation, 127 runs (168 atoms): 114 to 1,164 s each on 16 vCPUs (AMD EPYC, Intel Xeon).", "HSE06 single point, 4 runs (168 atoms): 612 to 856 s each on 16 vCPUs (AMD EPYC, Intel Xeon)."]}